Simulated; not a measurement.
{"material": "amorphous SiO₂/largely crystalline HfO₂ with an oxide layer of 75% La and 25% Rb", "family": "dipole layers between amorphous silica and largely crystalline hafnia", "design": {"dopant": "Rb", "codopant": "La", "share": 75}, "added_cations_1e14_per_cm2": {"La": 5.44, "Rb": 1.81}, "method": "Learned potentials made this structure. NEP89 quenched the two films, and PET-MAD relaxed them, and then, with every mass set to 25 u, melted the middle of the stack at 5000 K, held it at 3200 K for 4.5 ps, cooled it to 1400 K in 9 ps and then to 100 K, and relaxed it. r²SCAN at 500 eV (PAW, Γ point, dipole correction) then relaxed it for up to 12 steps, towards 0.12 eV/Å. Atoms tagged 0 stayed where the potentials put them, and those tagged 2 moved as one body. The undoped stacks' and crystalline oxides' values were calculated beforehand in the DFT code, with the same PAW files. A threshold shift is the vacuum step of a blank, which is the same stack with a layer of HfO₂, less this stack's.", "check_against_measurements": "This method missed its check: for six elements, differences between mean shifts were 0.32 V off, where 0.25 was allowed and predicting no change gives 0.44. That supports a large change's direction, and not its size. The other quantities are unchecked. No measured shift was compared for Rb.", "limits": "There is no silicon channel, gate metal or fixed charge, and the layer was put at the interface by hand. The potentials have no explicit long-range electrostatics. PET-MAD's energies favour large dipoles more than r²SCAN's do, so it probably exaggerates differences between layers. The slab's free faces can set its gap. The melt's height is fixed by an assumed volume for each oxide, which the added thickness mostly repeats.", "note": "This is one small glass. Its step scatters from glass to glass by 0.6 to 1.2 V, depending on the layer, so only the mean of many is a prediction. A state's shares are as the DFT code divides it among the atoms, and another division would give other shares.", "zero_of_the_shifts": "The blank only adds HfO₂ to HfO₂, which should shift nothing, yet its vacuum step lies 0.26 ± 0.05 V from that of the stack with no layer, for an unknown cause. So the zero of these shifts is unsure by about that much, and those from the blank were mostly more negative than the measured ones.", "threshold_shift_of_all_cells_V": {"mean": -1.153, "standard_error": 0.085, "cells": 126, "mean_from_the_stack_with_no_layer": -0.885}, "r2SCAN": {"vacuum_step_hafnia_less_silica_eV": 1.829, "slab_gap_eV": 2.54, "highest_filled_state_shares": {"O": 0.95, "Si": 0.0, "Hf": 0.05, "La": 0.0, "Rb": 0.0}, "lowest_empty_state_shares": {"O": 0.68, "Si": 0.23, "Hf": 0.0, "La": 0.0, "Rb": 0.09}, "threshold_shift_V": -3.373, "largest_force_left_eV_per_angstrom": 0.358, "dopants": {"La": {"effective_coordination_number": 5.32, "oxygen_bond_angstrom": 2.442, "share_of_its_oxygens_on_Si": 0.29, "share_of_its_oxygens_on_Hf": 0.77}, "Rb": {"effective_coordination_number": 6.67, "oxygen_bond_angstrom": 3.004, "share_of_its_oxygens_on_Si": 1.0, "share_of_its_oxygens_on_Hf": 0.0}}, "Si_O_Si_bridges": 42, "oxygens_on_one_Si": 12, "O_O_bonds": 0}, "structure_from_the_learned_potentials": {"cell_angstrom": [10.5, 10.5, 30.0], "elements": "O Si Si Si O O O Si O O O O O O O Si O O Si Si O O Si O O Si O O Si O Si O Si O Si O O O Si O O O O O Si Si O O O Si O O O O Si O O Si O O O O O Si O Si O Si Si Si O O O O O Hf O Hf O O Hf Hf Hf Hf Hf O O O Hf O O O O Hf O Hf O O O O O O O O O O O O O Hf O Hf Hf O Hf Hf O O O O Hf Hf O O O Hf O O Hf O Hf Hf Hf O O O Hf O O O O Hf O O O La La La La O O O La O La Rb O O Rb O O O", "tags": "111010100110101011000100100011101000011111101111011010101000010100111010111121111111212121222221221212221222122122211111211122211122221122122121111111111111111111", "positions_angstrom": [[10.23, 7.123, 13.911], [7.155, 9.928, 10.555], [0.709, 7.3, 12.642], [6.634, 8.382, 7.729], [6.436, 1.764, 13.208], [3.826, 2.789, 9.044], [8.792, 10.152, 10.602], [9.465, 2.589, 8.496], [0.504, 2.255, 8.033], [4.253, 9.887, 13.209], [10.318, 7.441, 11.236], [0.215, 10.23, 7.99], [6.497, 9.118, 11.788], [9.564, 5.928, 6.309], [6.504, 0.918, 10.579], [0.152, 10.073, 6.355], [0.201, 3.628, 12.504], [7.206, 3.402, 11.127], [8.408, 1.641, 6.06], [4.251, 2.934, 7.504], [5.741, 6.997, 7.731], [0.815, 8.145, 16.055], [5.97, 5.375, 7.652], [7.142, 5.053, 6.588], [6.379, 5.824, 11.616], [5.689, 0.572, 6.322], [8.088, 7.968, 7.186], [10.138, 7.206, 8.62], [9.896, 0.834, 10.839], [1.555, 5.876, 12.393], [7.15, 4.911, 10.556], [8.391, 1.663, 7.695], [3.783, 3.536, 10.534], [6.766, 9.087, 9.171], [2.854, 0.858, 6.368], [1.548, 0.157, 5.695], [4.211, 0.313, 5.652], [0.943, 0.636, 10.184], [9.938, 6.408, 10.076], [4.433, 4.879, 13.283], [4.126, 5.14, 10.632], [6.079, 8.38, 14.287], [2.255, 3.486, 11.046], [4.683, 4.481, 7.205], [9.892, 8.126, 15.217], [5.318, 8.729, 12.904], [4.518, 7.414, 12.256], [9.386, 2.18, 10.045], [3.076, 2.492, 6.442], [9.417, 2.652, 16.068], [0.494, 5.146, 10.168], [6.43, 4.784, 9.087], [8.497, 5.746, 10.243], [9.149, 4.119, 8.1], [4.811, 5.815, 12.068], [2.651, 0.53, 7.978], [1.66, 8.553, 12.8], [9.586, 7.378, 7.086], [9.504, 0.503, 5.661], [8.792, 3.213, 5.661], [6.974, 1.133, 5.471], [4.705, 2.606, 11.468], [6.045, 9.573, 6.816], [6.3, 2.138, 11.681], [5.433, 1.809, 7.358], [8.686, 4.574, 6.606], [10.179, 1.06, 12.374], [0.293, 2.22, 13.376], [1.132, 4.54, 11.582], [1.196, 0.878, 8.612], [3.221, 1.944, 18.939], [10.424, 8.464, 6.189], [3.637, 8.714, 19.099], [1.405, 7.756, 20.879], [1.455, 2.39, 21.007], [10.374, 6.608, 19.908], [10.247, 1.269, 22.714], [1.263, 1.514, 18.26], [9.224, 4.984, 20.303], [8.344, 1.606, 16.598], [5.385, 7.737, 16.068], [4.908, 2.339, 17.598], [10.042, 9.786, 20.302], [6.614, 1.365, 20.212], [6.747, 5.048, 24.102], [10.028, 5.978, 18.016], [4.998, 9.0, 24.467], [5.327, 10.428, 20.991], [4.998, 7.632, 22.996], [1.707, 5.267, 20.663], [3.243, 3.798, 22.516], [6.747, 6.516, 22.708], [10.25, 3.798, 22.519], [10.246, 5.047, 24.105], [3.245, 1.269, 22.711], [3.147, 6.804, 20.178], [4.994, 3.751, 24.467], [1.5, 8.997, 24.468], [8.292, 2.511, 20.9], [10.246, 6.517, 22.712], [4.955, 2.624, 20.908], [1.499, 3.75, 24.479], [1.496, 0.94, 24.529], [8.497, 0.943, 24.528], [6.435, 8.95, 17.099], [8.493, 6.195, 24.526], [6.754, 3.796, 22.519], [4.998, 0.941, 24.521], [10.125, 1.341, 19.384], [4.998, 2.382, 22.995], [6.754, 9.045, 22.513], [10.157, 3.239, 20.402], [1.496, 7.632, 22.993], [1.496, 6.194, 24.526], [8.498, 7.634, 22.994], [1.84, 8.7, 17.841], [8.911, 7.846, 20.748], [1.626, 10.309, 19.607], [1.184, 3.575, 18.854], [2.09, 6.716, 18.389], [10.247, 10.294, 24.099], [3.739, 0.046, 19.902], [5.042, 7.244, 20.879], [1.936, 0.075, 16.968], [3.249, 6.518, 22.712], [6.749, 10.297, 24.098], [10.249, 9.046, 22.512], [6.432, 2.991, 18.745], [8.084, 5.866, 17.039], [5.342, 0.591, 18.659], [1.496, 2.385, 23.003], [8.499, 2.386, 23.001], [3.246, 10.293, 24.098], [8.502, 3.752, 24.477], [6.19, 5.96, 16.317], [9.469, 9.612, 14.804], [3.246, 5.046, 24.103], [6.751, 1.268, 22.708], [3.596, 3.475, 16.511], [4.999, 6.194, 24.529], [8.5, 9.0, 24.469], [2.954, 3.648, 20.362], [3.246, 9.045, 22.511], [10.425, 8.592, 18.776], [0.429, 2.507, 16.665], [4.154, 2.81, 14.347], [6.643, 8.538, 19.59], [2.26, 9.812, 14.664], [6.536, 4.836, 20.321], [4.153, 5.056, 19.608], [3.465, 8.314, 16.222], [9.62, 2.362, 14.463], [1.239, 4.931, 17.012], [5.37, 1.528, 15.871], [7.339, 0.156, 15.257], [2.252, 5.832, 8.071], [8.693, 7.374, 15.983], [1.779, 1.825, 13.868], [3.211, 9.588, 10.714], [7.261, 6.386, 18.797], [9.033, 4.22, 16.286], [8.072, 10.369, 20.064]]}, "structure_after_r2SCAN": {"cell_angstrom": [10.5, 10.5, 30.0], "elements": "O Si Si Si O O O Si O O O O O O O Si O O Si Si O O Si O O Si O O Si O Si O Si O Si O O O Si O O O O O Si Si O O O Si O O O O Si O O Si O O O O O Si O Si O Si Si Si O O O O O Hf O Hf O O Hf Hf Hf Hf Hf O O O Hf O O O O Hf O Hf O O O O O O O O O O O O O Hf O Hf Hf O Hf Hf O O O O Hf Hf O O O Hf O O Hf O Hf Hf Hf O O O Hf O O O O Hf O O O La La La La O O O La O La Rb O O Rb O O O", "tags": "111010100110101011000100100011101000011111101111011010101000010100111010111121111111212121222221221212221222122122211111211122211122221122122121111111111111111111", "positions_angstrom": [[10.698, 7.064, 13.846], [7.204, 9.935, 10.516], [0.992, 7.304, 12.474], [6.634, 8.382, 7.729], [6.621, 1.739, 13.049], [3.826, 2.789, 9.044], [8.833, 10.138, 10.596], [9.465, 2.589, 8.496], [0.504, 2.255, 8.033], [4.43, 9.89, 13.275], [10.445, 7.378, 11.184], [0.215, 10.23, 7.99], [6.528, 9.143, 11.728], [9.564, 5.928, 6.309], [6.554, 0.924, 10.454], [0.152, 10.073, 6.355], [0.363, 3.624, 12.574], [7.322, 3.407, 11.007], [8.408, 1.641, 6.06], [4.251, 2.934, 7.504], [5.741, 6.997, 7.731], [1.362, 7.955, 16.003], [5.97, 5.375, 7.652], [7.142, 5.053, 6.588], [6.491, 5.773, 11.685], [5.689, 0.572, 6.322], [8.088, 7.968, 7.186], [10.138, 7.206, 8.62], [9.929, 0.824, 10.841], [1.805, 5.862, 12.162], [7.203, 4.939, 10.527], [8.391, 1.663, 7.695], [3.856, 3.563, 10.519], [6.766, 9.087, 9.171], [2.854, 0.858, 6.368], [1.548, 0.157, 5.695], [4.211, 0.313, 5.652], [0.962, 0.617, 10.179], [9.984, 6.361, 10.041], [4.548, 4.8, 13.36], [4.237, 5.141, 10.72], [6.382, 8.411, 14.231], [2.333, 3.436, 11.001], [4.683, 4.481, 7.205], [10.448, 8.035, 15.186], [5.477, 8.727, 12.942], [4.671, 7.375, 12.367], [9.409, 2.155, 10.038], [3.076, 2.492, 6.442], [9.821, 2.672, 16.152], [0.452, 5.038, 10.167], [6.43, 4.784, 9.087], [8.491, 5.826, 10.173], [9.149, 4.119, 8.1], [4.939, 5.773, 12.19], [2.651, 0.53, 7.978], [1.953, 8.548, 12.426], [9.586, 7.378, 7.086], [9.504, 0.503, 5.661], [8.792, 3.213, 5.661], [6.974, 1.133, 5.471], [4.82, 2.604, 11.395], [6.045, 9.573, 6.816], [6.434, 2.151, 11.552], [5.433, 1.809, 7.358], [8.686, 4.574, 6.606], [10.197, 1.083, 12.368], [0.463, 2.162, 13.363], [1.214, 4.49, 11.534], [1.196, 0.878, 8.612], [3.845, 1.956, 18.829], [10.424, 8.464, 6.189], [4.251, 8.783, 19.025], [2.02, 7.847, 20.757], [2.118, 2.458, 20.881], [11.031, 6.679, 19.686], [10.899, 1.349, 22.594], [1.863, 1.634, 18.11], [9.907, 5.067, 20.122], [9.035, 1.445, 16.802], [5.837, 7.842, 16.077], [5.564, 2.346, 17.56], [10.688, 9.821, 20.194], [7.287, 1.441, 20.12], [7.399, 5.128, 23.982], [10.588, 5.958, 17.759], [5.65, 9.08, 24.347], [5.992, 10.49, 20.892], [5.65, 7.712, 22.877], [2.36, 5.33, 20.579], [3.894, 3.878, 22.397], [7.398, 6.596, 22.588], [10.902, 3.878, 22.4], [10.898, 5.127, 23.985], [3.896, 1.349, 22.591], [3.774, 6.864, 20.12], [5.646, 3.831, 24.347], [2.151, 9.077, 24.348], [8.935, 2.612, 20.778], [10.898, 6.597, 22.592], [5.592, 2.697, 20.782], [2.151, 3.83, 24.359], [2.148, 1.02, 24.409], [9.148, 1.023, 24.408], [6.99, 9.057, 17.003], [9.145, 6.275, 24.406], [7.406, 3.876, 22.399], [5.65, 1.021, 24.401], [10.786, 1.462, 19.265], [5.649, 2.462, 22.876], [7.406, 9.125, 22.394], [10.815, 3.325, 20.296], [2.148, 7.712, 22.874], [2.147, 6.273, 24.406], [9.149, 7.714, 22.874], [2.468, 8.81, 17.786], [9.58, 7.932, 20.607], [2.244, 10.375, 19.422], [1.9, 3.669, 18.729], [2.578, 6.807, 18.377], [10.899, 10.374, 23.98], [4.364, 0.124, 19.867], [5.689, 7.291, 20.768], [2.342, 0.138, 16.78], [3.9, 6.598, 22.592], [7.401, 10.377, 23.978], [10.901, 9.126, 22.393], [7.06, 3.055, 18.646], [8.594, 5.916, 16.951], [5.967, 0.631, 18.587], [2.148, 2.464, 22.883], [9.151, 2.466, 22.881], [3.898, 10.373, 23.978], [9.154, 3.832, 24.358], [6.632, 6.092, 16.333], [10.299, 9.565, 14.711], [3.898, 5.126, 23.983], [7.402, 1.348, 22.589], [4.149, 3.378, 16.427], [5.65, 6.274, 24.409], [9.152, 9.08, 24.35], [3.602, 3.712, 20.237], [3.898, 9.125, 22.392], [11.012, 8.648, 18.628], [0.887, 2.77, 16.589], [4.628, 2.623, 14.357], [7.296, 8.625, 19.566], [2.355, 9.794, 14.549], [7.159, 4.909, 20.231], [4.758, 5.145, 19.433], [3.924, 8.363, 16.232], [9.878, 2.262, 14.544], [1.999, 5.09, 16.891], [6.06, 1.556, 15.821], [8.008, 0.062, 15.448], [2.888, 7.31, 9.7], [9.102, 7.493, 15.847], [1.964, 1.69, 13.687], [3.545, 10.622, 10.927], [7.909, 6.467, 18.717], [9.083, 4.091, 16.27], [8.738, 10.456, 19.962]]}, "run_times": ["melt and quench of 2 cells with the learned potential PET-MAD, 64 runs (162 atoms): 1,971 to 5,144 s each on 4 vCPUs (AMD EPYC, Intel Xeon).", "r²SCAN relaxation, 126 runs (162 atoms): 99 to 1,410 s each on 16 vCPUs (AMD EPYC, Intel Xeon).", "HSE06 single point, 4 runs (162 atoms): 381 to 1,614 s each on 16 vCPUs (AMD EPYC, Intel Xeon)."]}